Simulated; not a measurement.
{"formula": "Ti5B6", "space_group": "Cmmm", "property": "plasma frequency and Fermi velocity", "method": {"name": "r²SCAN", "program": "The DFT code and BoltzTraP2 26.3.1", "known_error": "In our tests on 28 metals, its plasma frequencies missed the measured ones by 13% in the median and were mostly too high, most of all in the magnets Fe and FeSn, at 1.7 and 2.6 times the measured."}, "notes": ["BoltzTraP2 interpolated the bands from 417 irreducible k-points. The sums over the Fermi surface are at 300 K, without spin–orbit coupling. The plasma frequency is Drude's, unscreened. All electrons are taken to have one mean free path λ, which isn't calculated. Correlations that make electrons heavier are left out."], "values": {"plasma_frequency_eV": 3.86, "rms_fermi_velocity_1e5_m_per_s": 4.06, "resistivity_times_mean_free_path_1e-16_ohm_m2": 13.7, "lowest_plasma_frequency_eV": 2.63, "highest_plasma_frequency_eV": 5.41, "resistivity_times_mean_free_path_along_best_axis_1e-16_ohm_m2": 7.08, "resistivity_times_mean_free_path_along_worst_axis_1e-16_ohm_m2": 29.0}, "structure": {"cell": {"a": 3.037, "b": 22.204, "c": 3.265}, "sites": [["Ti", "2a", 0, 0, 0], ["Ti", "4i", 0, 0.3857, 0], ["Ti", "4j", 0, 0.1948, 0.5], ["B", "4i", 0, 0.2722, 0], ["B", "4j", 0, 0.0816, 0.5], ["B", "4j", 0, 0.4603, 0.5]], "relaxed_in": "r²SCAN", "starting_structure": "a calculated one, made by putting other elements into a structure from the Materials Project or the Crystallography Open Database and relaxing it with the learned potential PET-OMat"}, "ground_state": {"method": "r²SCAN", "program": "dft", "energy_above_hull_meV_per_atom": 3, "magnetic_order": "none"}, "notes_on_the_results": {"notes": ["The plasma frequency is 5.41 eV along a, 2.94 along c and 2.63 along b, with a root mean square of 3.86.", "The resistivity times λ is 7.08 × 10⁻¹⁶ Ω m² along a, 23.3 along c and 29.0 along b, with a harmonic mean of 13.7."]}, "run_times": {"this_property": ["r²SCAN single point with band energies, 3 runs (11 atoms, 560 k-points): from 7 s (bands at 128 k-points) to 12 s (bands at 417 k-points) on 16 vCPUs (AMD EPYC), summing to 30 s.", "BoltzTraP2, band interpolation and Boltzmann transport, 2 runs (11 atoms, 5 bands): 3 s (128 irreducible k-points) and 3 s (417 irreducible k-points) on 4 vCPUs (Intel Xeon).", "Together these used 8.4 vCPU-minutes."]}}